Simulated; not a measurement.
{"fragment": "MoO2Cl2", "formula": "MoO2Cl2", "covered_by": "Cl*, 9 in the cell, or 8.0 a nm²", "face": "Mo(110)", "about": "Part of a network of reactions for the thermal atomic layer deposition of Mo on itself. The slab was cut from the crystal at rev-vdW-DF2's lattice (a = 3.149 Å), and is 6.7 Å thick, with its lowest 50% of atoms held. In rev-vdW-DF2's tests of this slab with Cl, CO and an adatom, a finer k-mesh than the energies' moved an energy of adsorption by up to 0.03 eV (1.5%), a wider cell (where the site was the same) by 0.02 eV (0.8%), and more held layers by 0.02 eV (0.9%), where the percentages are of those energies' mean size. ", "method": "Plane-wave PAW DFT in our DFT code. rev-vdW-DF2 made the structures and vibrations, from starts that learned potentials proposed, and r²SCAN+rVV10, optB88-vdW and RPBE are single points on those structures. optB88-vdW is close kin to rev-vdW-DF2, so their agreement shows little. RPBE has no dispersion, so it binds large fragments too weakly, to the slab and to each other. A star marks what is adsorbed. Energies are electronic, with no zero-point energy unless they say so. PET-MAD ran with D3 dispersion. The slab is Mo64, with its lowest 32 atoms held, in a cell of 1.12 nm² by 25 Å, with a dipole correction. Its k-mesh is 2×2 shifted for structures and 3×3 for energies, which are extrapolated from a Gaussian smearing of 0.2 eV. Each energy had a search for lower electronic states. rev-vdW-DF2's also tested for a magnet, and the other methods have spin only where it found one. In a bond or a structure the slab's atoms are marked (s) and the layer's (l), and z is from the slab's highest atom under the layer alone. Atoms count as bonded within 1.22 times the sum of their covalent radii plus 0.1 Å, and hollows of different stacking aren't told apart. Wavenumbers are with the slab held still, so by the reduced mass the stretch of a bond to one of its atoms is too low, by up to about half where that atom is much the lighter. The layer is held still too, so the stretch of a heavy atom's bond to one of its light atoms can be several times too low. The layer's copies are spectators, and whatever the equation names is added to them. Every structure has that same count, which stay whole on the slab but are arranged anew, and its energy is taken against the layer alone, as its own search arranged it, which needn't be the lowest way. What is added can squeeze the spectators into the rest of a small cell, which can cost more than on a wide face at this coverage. Only a metal atom that is added, bare or in a complex, may bond to spectators, and not if one of its ligands is their like. Any other bond to one counts as another species, and so as another step. Whether such a layer would form, or last at a process's temperature, isn't tested here.", "the_layer_alone_in_rev-vdW-DF2": {"copies_by_their_bonds": {"Cl to 3 Mo": 8, "Cl to 4 Mo": 1}}, "known_errors": ["Against 9 binding energies of H, O and small molecules on Ru, Rh and Ir, derived from measurements, the mean absolute error was 0.33 eV (29% of the mean size) in rev-vdW-DF2, 0.49 (43%) in r²SCAN+rVV10, 0.33 (29%) in optB88-vdW and 0.29 (25%) in RPBE. In rev-vdW-DF2, all of them were too strong. RPBE's error is mostly that of NH₃ and two alkanes, which it binds too weakly or not at all. In rev-vdW-DF2, 7 differences between them of over 0.2 eV (0.61 on average) were 25% off, and 100% had the right sign. So rev-vdW-DF2 missed our pass mark (0.2 eV and 25%, with differences under 50% off and 85% right in sign). Trends between faces are barely tested. No measured case had a halogen, a precursor or a large ligand, or was on Mo or a compound.", "In all 26 whole reactions that were checked against tabulated enthalpies (of metal halides, carbonyls and RuO₄), all four methods put the way from the gaseous precursor to the film too far uphill, by a mean 1.6 to 1.9 eV a molecule (47% to 57% of the mean size). Their spread doesn't show this error, and how it's shared among the steps is unknown.", "That check is of clean faces. Among spectators only two values were checked, water's binding among O on Ru and CO's barrier to burning among O on Rh (with 0.44 of a layer, against the measured 0.5), and the mean absolute error was 0.18 eV (20% of the mean size) in rev-vdW-DF2, 0.33 (37%) in r²SCAN+rVV10, 0.18 (21%) in optB88-vdW and 0.27 (30%) in RPBE. These are too few for a pass.", "A lower arrangement may exist. A fragment that is no step's reactant has seldom had such a start.", "Of 161 random states and tops on covered faces, a search twice as long from another seed found one lower by over 0.1 eV for 29 (18%), by 1.12 eV at most, and only a higher one for 25. It found one for 1 of the 2 that had none.", "In 14 random cases with no spin in the narrower cells, VASP's r²SCAN+rVV10 gave the saddles' heights over their two ends within 0.008 eV of this program's on average (1.0% of their mean size), and 0.04 eV at worst."], "search": "The learned potential PET-MAD relaxed 56 starts, and then 32 changes to the lowest. The starts brought the free molecule down onto the layer or into a hole in it, or took its poses from the clean face, so a lower form may lie behind a barrier. Some were set aside, as it bonded to a spectator (11 starts). Another learned potential relaxed the lowest again. DFT relaxed 5 of the proposed structures.", "reaction": "MoO2Cl2(g) → MoO2Cl2*", "its_energy_eV": {"covered": {"rev-vdW-DF2": -1.52, "r²SCAN+rVV10": -2.0, "optB88-vdW": -1.38, "RPBE": 1.26, "range": "3.26 eV, 212% of their mean size (0.62 eV without RPBE)", "signs": "differ, but only by RPBE's"}, "clean": {"rev-vdW-DF2": -4.99, "r²SCAN+rVV10": -5.57, "optB88-vdW": -4.94, "RPBE": -2.88}}, "rise_from_the_clean_face_eV": {"rev-vdW-DF2": 3.47, "r²SCAN+rVV10": 3.57, "optB88-vdW": 3.56, "RPBE": 4.14, "range": "0.67 eV, 18% of their mean size (0.10 eV without RPBE)", "signs": "agree"}, "entrance": {"about": "A rough estimate of what it costs to get through the layer. PET-MAD pressed the molecule through the layer onto the slab and lifted it off in several ways, and DFT relaxed only the highest point of the lowest one or two, with the height of its centre held and springs that keep its bonds from stretching far, which can raise it. A point whose layer then moved by over 0.8 Å is passed over, so the easiest way in may be lower. It lay 2.2 Å from the slab. That is no saddle, it includes any rearranging of the layer, and the factor has no entropy. In rev-vdW-DF2 it takes 1.0 eV/Å to hold it there, so it's on a steep slope, and the top lies elsewhere. The layer moved by up to 0.5 Å in that relaxation, so a point further in may lie higher.", "above_the_free_molecule_eV": {"rev-vdW-DF2": 0.12, "r²SCAN+rVV10": -0.01, "optB88-vdW": -0.11, "RPBE": 1.36, "range": "1.47 eV, 368% of their mean size (0.23 eV without RPBE)", "signs": "differ"}, "°C": [200, 300, 400], "log10_Boltzmann_factor": {"rev-vdW-DF2": [-1.2, -1.0, -0.9], "r²SCAN+rVV10": [0.0, 0.0, 0.0], "optB88-vdW": [0.0, 0.0, 0.0], "RPBE": [-14.5, -12.0, -10.2], "range": [14.5, 12.0, 10.2], "range_without_RPBE": [1.2, 1.0, 0.9]}}, "in_rev-vdW-DF2": {"bonded": "Mo to 4 Mo; Cl to 2 Mo; O to 3 Mo (×2)", "bonded_on_the_clean_face": "Mo to 4 Mo; Cl to 3 Mo; Cl to 2 Mo; O to 3 Mo; O to 2 Mo", "bonds_to_the_slab_Å": {"Mo1–Mo(s)": [2.54, 2.64, 2.68, 2.96], "Cl2–Mo(s)": [2.67, 2.87], "O4–Mo(s)": [2.03, 2.09, 2.13], "O5–Mo(s)": [2.06, 2.1, 2.14]}, "own_bonds_Å": {"Mo1–Cl2": 2.51, "Mo1–Cl3": 2.32, "Mo1–O4": 2.13, "Mo1–O5": 2.03}, "bader_charge_e": -2.11, "bader_charges_e": {"Mo1": 1.13, "Cl2": -0.55, "Cl3": -0.53, "O4": -1.07, "O5": -1.09}, "work_function_eV": {"the_layer_alone": 4.59, "with_it": 5.18}, "wavenumbers_cm-1": "67 80 103 145 158 165 193 251 362 373 386 451 454 538 564", "to_the_nearest_spectators_Å": ["O4–Cl(l) 2.89", "O5–Cl(l) 2.92", "Cl2–Cl(l) 3.15"], "structure_Å": "Mo1 0.00 0.00 1.63; Cl2 0.29 -2.44 2.14; Cl3 0.89 0.61 3.68; O4 -0.17 2.04 1.03; O5 -1.84 -0.66 1.06; Mo(s) 1.92 -1.24 -0.24; Mo(s) 1.00 1.18 -0.38; Mo(s) -0.69 -1.54 -0.40; Mo(s) -1.73 1.16 -0.05; Mo(s) 0.43 -3.81 -0.15; Mo(s) 0.13 3.79 -0.15; Mo(s) -3.40 -1.41 -0.12; Cl(l) 1.60 4.16 1.90; Cl(l) -4.68 -0.38 1.70; Cl(l) -0.96 -5.23 1.40"}, "doubts": ["Some of these results are doubtful; see the notes after them."], "notes_on_the_results": {"doubts": ["On PET-MAD 51 of 64 starts of MoO2Cl2* on the clean face broke up, so it may split as it lands. Its state is only the lowest that stayed whole."]}, "run_times": ["a search for a fragment's layers with the learned potential PET-MAD (80 atoms): 1,005 s on 16 vCPUs (AMD EPYC).", "anneals by molecular dynamics, and relaxations with a learned potential, and not DFT (73 atoms): 76 s on one shared H100.", "relaxations with a learned potential, and not DFT, 2 runs (73 to 78 atoms): 2 s each on one shared H100.", "rev-vdW-DF2 relaxation of a slab in our DFT code, 10 runs (73 to 78 atoms): 45 to 199 s each on 16 vCPUs (AMD EPYC, Intel Xeon).", "rev-vdW-DF2 single point on a slab in our DFT code, with a search for lower electronic states, 6 runs (73 to 78 atoms): 20 to 428 s each on 16 vCPUs (AMD EPYC).", "a search for a fragment's poses with the learned potential PET-MAD (69 atoms): 303 s on 16 vCPUs (AMD EPYC).", "a search for a fragment's poses among spectators with the learned potential PET-MAD, 2 runs (78 atoms): 363 to 435 s each on 16 vCPUs (AMD EPYC, Intel Xeon).", "r²SCAN+rVV10 single point on a slab in our DFT code, with a search for lower electronic states, 3 runs (73 to 78 atoms): 122 to 444 s each on 16 vCPUs (AMD EPYC).", "optB88-vdW single point on a slab in our DFT code, with a search for lower electronic states, 3 runs (73 to 78 atoms): 48 to 283 s each on 16 vCPUs (AMD EPYC).", "RPBE single point on a slab in our DFT code, with a search for lower electronic states, 3 runs (73 to 78 atoms): 36 to 231 s each on 16 vCPUs (AMD EPYC, Intel Xeon).", "rev-vdW-DF2 force constants of an adsorbate by finite differences in our DFT code (78 atoms): 455 s on 16 vCPUs (AMD EPYC).", "rev-vdW-DF2 relaxation with a molecule's height held in our DFT code, with the learned potential PET-MAD choosing the steps (78 atoms): 264 s on 16 vCPUs (AMD EPYC)."]}